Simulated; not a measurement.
{"formula": "TiFe", "space_group": "Pm-3m", "property": "relaxed structure and ground state", "method": {"name": "revPBE", "program": "dft", "in_general": "The crystal is relaxed with density functional theory in a plane-wave PAW code, using revPBE, a GGA functional, with spin. DFT starts from a learned potential's guess (PET-MAD or PET-OMat) where that lies near the starting structure, and from the starting structure too where the guess goes far. A few collinear magnetic orders are tried wherever a moment survives, and the relaxation keeps the starting symmetry unless such an order lowers it. All this is at 0 K, for perfectly ordered crystals, without zero-point energy, spin–orbit coupling, a Hubbard U or long-range dispersion forces."}, "structure": {"cell": {"a": 2.971}, "sites": [["Ti", "1a", 0, 0, 0], ["Fe", "1b", 0.5, 0.5, 0.5]], "relaxed_in": "revPBE", "starting_structure": "a measured one from the Crystallography Open Database", "before_relaxation": {"space_group": "Pm-3m", "cell": {"a": 2.976}, "sites": [["Ti", "1a", 0, 0, 0], ["Fe", "1b", 0.5, 0.5, 0.5]]}}, "values": {"volume_Å3_per_atom": 13.12, "density_g_per_cm3": 6.56, "formation_energy_eV_per_atom": -0.394, "band_gap_eV": 0.0, "magnetic_order": "none"}, "measured": ["Measured at an unlisted temperature: a = 2.976 Å (Ray et al., Metallurgical Transactions 3, 627, 1972; COD 1522778). The relaxed volume is 0.5% smaller."], "notes_on_the_results": {"notes": ["Relaxed TiFe: space group Pm-3m, 2 atoms in the primitive cell, 13.12 Å³ per atom, 6.56 g/cm³", "Neighbours: Ti has 8 Fe at 2.57 Å and 6 Ti at 2.97 Å. Fe has 8 Ti at 2.57 Å and 6 Fe at 2.97 Å.", "Formation energy: −0.394 eV per atom, from hcp Ti (space group P6_3/mmc) and ferromagnetic bcc Fe (space group Im-3m).", "Magnetism: no moments. No lower state came from starting with parallel or opposed spins.", "Band gap (revPBE): none, so it is a metal. Its electrons could fill whole bands, but these overlap the next by at least 1.00 eV. The density of states at the Fermi level, averaged over about 0.1 eV, is 0.23 per eV per atom."]}, "run_times": {"this_calculation": ["revPBE single point, 13 runs: from 2 s (2 atoms, 500 k-points, spin-polarised) to 97 s (2 atoms, 2,048 k-points, spin-polarised, light settings) on 4 vCPUs (Intel Xeon), summing to 4.1 min.", "revPBE relaxation, 2 runs (2 atoms): 4 s (3,456 k-points, 4 steps) and 4 s (8,788 k-points, 2 steps) on 4 vCPUs (Intel Xeon).", "revPBE single point with band energies (2 atoms, 13×13×13 k-mesh, bands at 288 k-points): 2 s on 4 vCPUs (Intel Xeon).", "Together these used 17 vCPU-minutes."]}}